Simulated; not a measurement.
{"formula": "Ba2PtO4", "space_group": "I4/mmm", "property": "relaxed structure and formation energy", "method": {"name": "r²SCAN", "program": "our DFT code", "known_error": "On oxides and halides in our tests, it missed measured formation enthalpies by 0.07 eV per atom and volumes by 1% on average. Its competing phases and elements may have used any of our builds. Put on one zero, their energies agreed within 0.13 meV per atom in nine of ten, but about one magnetic run in fifty ended in another state."}, "notes": ["A learned potential took the relaxation's first steps, and DFT finished it. No distortion of lower symmetry was looked for, except any that an order of spins or orbitals brings, so the crystal may be unstable against one.", "The values with spin–orbit coupling rest on a further run, with no atom moved and the spins started along c. All the others leave it out. In our tests on six compounds, our DFT code and VASP differed by 0.01 eV per atom on average in the coupling's effect on the formation energy.", "The hull is built from a list of measured and predicted phases of these elements, in the same method. Most of those were relaxed by a learned potential and then loosely by DFT, which in a few left the potential's cell as it was.", "In our tests the cohesive energies of 22 transition metals missed by 0.4 eV per atom on average, and a compound carries its elements' errors in proportion.", "The states at the Fermi level are averaged over about 0.1 eV.", "A label such as O1 counts that element's sites, in the structure's order.", "The formation energy is relative to bcc Ba, fcc Pt and O₂ molecules.", "Our list of phases has no other structure of this formula, so none was compared.", "Without a U, r²SCAN can turn an insulating oxide or halide with moments into a metal.", "r²SCAN can give a metal moments that are too large, or that the real one lacks, and can choose the wrong order."], "caution": "Some of these results are doubtful; see the notes after them.", "structure": {"cell": {"a": 4.081, "c": 13.208}, "sites": [["Ba", "4e", 0, 0, 0.356], ["Pt", "2a", 0, 0, 0], ["O", "4c", 0, 0.5, 0], ["O", "4e", 0, 0, 0.155]], "relaxed_in": "r²SCAN", "before_relaxation": {"source": "a calculated one from the Alexandria database", "space_group": "I4/mmm", "cell": {"a": 4.167, "c": 13.276}, "sites": [["Ba", "4e", 0, 0, 0.357], ["Pt", "2a", 0, 0, 0], ["O", "4c", 0, 0.5, 0], ["O", "4e", 0, 0, 0.1557]]}}, "values": {"formation_energy_eV_per_atom": -2.015, "energy_above_hull_meV_per_atom": 62, "cohesive_energy_eV_per_atom": 5.03, "band_gap_eV": 0.0, "states_at_fermi_level_per_eV_per_atom": 0.44, "unenhanced_sommerfeld_coefficient_mJ_per_K2_per_mol_of_atoms": 1.03, "density_g_per_cm3": 8.06, "volume_Å3_per_atom": 15.71, "magnetic_order": "ferromagnetic", "kind_of_order_is_decided_in_this_method": false, "net_moment_μB_per_formula_unit": 0.18, "formation_energy_with_spin_orbit_eV_per_atom": -2.039, "band_gap_with_spin_orbit_eV": 0.0, "dimensions_of_bonding": 3, "is_polar": false, "nearest_neighbours_Å": {"Pt–O": 2.04, "Ba–O": 2.65}, "neighbours": {"Ba": "9 O (1 at 2.65, 4 at 2.79 and 4 at 2.89 Å)", "Pt": "6 O (4 at 2.04 and 2 at 2.05 Å) [PtO₆ octahedron]", "O1": "2 Pt at 2.04 Å (180° apart) and 4 Ba at 2.79 Å", "O2": "1 Pt at 2.05 Å and 5 Ba (1 at 2.65 and 4 at 2.89 Å)"}, "shortest_distances_of_other_pairs_Å": {"Ba–Pt": 3.46, "Ba–Ba": 3.8}, "lowest_mixture_of_other_formulas": [{"formula": "Ba5Pt2O9", "space_group": "P321", "share_of_atoms": 0.762, "formation_energy_eV_per_atom": -2.183, "structure_is_from": "the Materials Project"}, {"formula": "BaPtO3", "space_group": "P6_3cm", "share_of_atoms": 0.238, "formation_energy_eV_per_atom": -1.738, "structure_is_by_analogy": true}], "energy_above_that_mixture_meV_per_atom": 62}, "notes_on_the_results": {"notes": ["Through its 9 O, Ba shares faces with 5 Ba and 4 Pt, edges with 4 Ba, and corners with 8 Ba and 1 Pt. Through its 6 O, Pt shares faces with 8 Ba, and corners with 2 Ba and 4 Pt (Pt–O–Pt 180°).", "The magnetic order is undecided, since the lowest states are too close to rank with confidence.", "Its states at the Fermi level have no value with spin–orbit coupling, since the ground state and the further runs with it and without it don't all have the same net moment, which may or may not be the coupling's doing.", "The moments vanish in a run with spin–orbit coupling, so the magnetic order that is given may exist only without it."]}, "run_times": {"relaxation_and_ground_state": ["The learned potential PET-MAD, first guess at the structure, which DFT may not use (7 atoms): 11 s on 4 vCPUs (Intel Xeon).", "Our DFT code, r²SCAN single point, 17 runs: from 6 s (7 atoms, 147 k-points, light settings) to 30 s (7 atoms, 800 k-points, spin-polarised) on 4 vCPUs (AMD EPYC), summing to 3.9 min.", "Our DFT code, r²SCAN single point, 4 runs (14 atoms, spin-polarised): from 11 s (144 k-points, light settings) to 22 s (64 k-points, light settings) on 16 vCPUs (AMD EPYC), summing to 63 s.", "Our DFT code, r²SCAN relaxation, 4 runs: from 9 s (7 atoms, 800 k-points, 4 steps) to 23 s (14 atoms, 392 k-points, spin-polarised, 5 steps) on 16 vCPUs (AMD EPYC), summing to 58 s.", "Our DFT code, r²SCAN single point with band energies (7 atoms, 784 k-points, bands at 184 k-points, spin-polarised): 14 s on 16 vCPUs (AMD EPYC).", "Our DFT code, r²SCAN single point with density of states (7 atoms, 147 k-points, 1,176-point k-mesh for the density of states, spin-polarised): 21 s on 4 vCPUs (AMD EPYC).", "Our DFT code, r²SCAN+SOC single point with density of states, 2 runs (7 atoms, 147 k-points, 1,176-point k-mesh for the density of states): 17 to 19 s each on 16 vCPUs (AMD EPYC).", "Our DFT code, r²SCAN+SOC single point with density of states (7 atoms, 147 k-points, 1,176-point k-mesh for the density of states): 49 s on 16 vCPUs (AMD EPYC).", "Together these used 76 vCPU-minutes."]}}